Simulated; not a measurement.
{"material": "amorphous B₀.₇Sr₀.₃O₁.₃₅ on GaN", "family": "amorphous insulators on GaN and silicon carbide", "design": {"channel": "GaN", "host": "B", "guest": "Sr", "share": 0.3, "nitrogen": 0}, "what": "one cell of amorphous B₀.₇Sr₀.₃O₁.₃₅", "formula": "Sr16B36O70", "method": "Quenched from the melt with the learned potential PET-MAD, which also gave the vibrations, and relaxed with its cell in r²SCAN (our DFT code). The gap with vibrations is from one snapshot, so its difference from the gap at rest is noisy. A gap is at Γ. It passes over one filled level for every 20 anions, and up to as many empty ones that are spread over fewer than ten atoms. The optical permittivity is from r²SCAN in VASP.", "check_against_measurements": {"summary": "Barriers for holes were compared with 18 photoemission values from three groups, mostly of simple oxides on GaN. A change of insulator within one group's values was 0.63 eV off, against 1.03 eV for predicting no change, but among the metal oxides alone it was hardly better than predicting no change. Barriers for electrons failed the same check (1.6 eV off, no better than no change), and oxynitrides, the interface's own dipole and the other properties are unchecked.", "properties": {"barrier for holes": {"bar": "missed, with an error in a change of 0.63 eV, where 0.5 was allowed and predicting no change gives 1.03", "least_change_taken_as_resolved": "0.65 eV"}}, "failed": {"barrier for electrons": "an error in a change of 1.63 eV, against a bar of 0.50 and 1.60 for predicting no change"}}, "known_limit": "Against 12 measured cases on GaN and SiC, ten of this method's conduction edges were within about 0.8 eV, as often high as low. MgO's was about 3 eV too low, and that of an oxide of Al and Ti 1.5 eV too high. So a change in the barrier for electrons between insulators was no better than predicting none.", "caveats": ["By our own rule, a cell is partly crystallised if its cations' strongest Bragg peak is over half a perfect crystal's. Glassy ones have 0.15 to 0.4 of it, and some lie between.", "The hybrid's gaps of these glasses can miss those of real films by about 2 eV either way. Silica's is 9.9 eV against a measured 8.9 (Afanas'ev and Stesmans, 2000), and MgO's barriers on GaN are 2.3 eV for holes and 0.1 for electrons, against a measured 1.2 and 2.8 (Supardan and colleagues, 2019)."], "quench_ps": 15.0, "partly_crystallised": false, "density_g_cm3": 2.671, "optical_permittivity_zz": 2.281, "gap_ev": {"r2scan": 4.599, "hse06": 5.689, "dielectric_dependent_pbe0": 8.272, "dielectric_dependent_pbe0_with_vibrations": 8.09}, "cations": {"B": {"anions_around": 2.861, "median_bond_angstrom": 1.374}, "Sr": {"anions_around": 7.0, "median_bond_angstrom": 2.547}}, "largest_force_left_ev_angstrom": 0.099, "structure_from_learned_potential": {"lattice_angstrom": [[12.387, 0.0, 0.0], [0.0, 12.387, 0.0], [0.0, 0.0, 12.387]], "sites_fractional": [["Sr", 0.9499, 0.8836, 0.0354], ["O", 0.5511, 0.4161, 0.3783], ["O", 0.4535, 0.4038, 0.2153], ["O", 0.8294, 0.3794, 0.6288], ["B", 0.9401, 0.5687, 0.7676], ["O", 0.5975, 0.8118, 0.9316], ["O", 0.9819, 0.4709, 0.7168], ["B", 0.592, 0.8907, 0.8696], ["B", 0.3188, 0.9973, 0.839], ["Sr", 0.2253, 0.701, 0.1722], ["O", 0.1196, 0.0305, 0.102], ["O", 0.8556, 0.6431, 0.5335], ["O", 0.8947, 0.8309, 0.5434], ["B", 0.068, 0.0149, 0.5907], ["O", 0.2246, 0.1466, 0.9931], ["B", 0.8126, 0.0995, 0.8911], ["O", 0.0891, 0.8538, 0.1742], ["Sr", 0.5983, 0.9452, 0.5989], ["O", 0.5972, 0.9034, 0.4061], ["B", 0.1635, 0.078, 0.7565], ["O", 0.6032, 0.1455, 0.6389], ["O", 0.3624, 0.9007, 0.8741], ["O", 0.5521, 0.6763, 0.2846], ["B", 0.9295, 0.3916, 0.6584], ["O", 0.6339, 0.3681, 0.8144], ["O", 0.8813, 0.9555, 0.2864], ["B", 0.6421, 0.2558, 0.0585], ["O", 0.9393, 0.4766, 0.0457], ["O", 0.7011, 0.3282, 0.0979], ["O", 0.2291, 0.4496, 0.6094], ["B", 0.3322, 0.8786, 0.9848], ["B", 0.7544, 0.6712, 0.0429], ["O", 0.5355, 0.7468, 0.6115], ["O", 0.3602, 0.097, 0.8613], ["B", 0.3923, 0.4455, 0.1289], ["B", 0.4178, 0.2721, 0.4893], ["O", 0.1752, 0.2734, 0.552], ["O", 0.0068, 0.3044, 0.6373], ["B", 0.479, 0.456, 0.3102], ["O", 0.154, 0.9789, 0.5316], ["Sr", 0.0379, 0.8607, 0.3744], ["Sr", 0.7853, 0.4382, 0.9418], ["O", 0.3623, 0.3602, 0.0592], ["Sr", 0.5543, 0.1705, 0.8276], ["B", 0.8199, 0.7479, 0.545], ["O", 0.0784, 0.0702, 0.6861], ["B", 0.615, 0.7166, 0.548], ["O", 0.0003, 0.8128, 0.8672], ["B", 0.23, 0.9005, 0.5787], ["O", 0.6862, 0.5994, 0.018], ["B", 0.1642, 0.581, 0.8909], ["B", 0.0347, 0.5279, 0.0401], ["O", 0.1004, 0.5078, 0.9429], ["O", 0.4892, 0.2868, 0.5743], ["O", 0.2253, 0.9888, 0.7793], ["O", 0.418, 0.6152, 0.8023], ["B", 0.5488, 0.9603, 0.3378], ["B", 0.0682, 0.3036, 0.544], ["O", 0.0263, 0.3322, 0.4474], ["O", 0.3356, 0.9241, 0.5623], ["O", 0.7862, 0.9834, 0.6028], ["O", 0.7738, 0.1678, 0.8249], ["O", 0.7301, 0.6063, 0.3231], ["O", 0.1908, 0.7308, 0.3919], ["B", 0.625, 0.4274, 0.7321], ["Sr", 0.8949, 0.5733, 0.2177], ["O", 0.7353, 0.0964, 0.2979], ["O", 0.987, 0.5154, 0.4839], ["O", 0.6043, 0.6393, 0.4661], ["Sr", 0.7234, 0.455, 0.4736], ["Sr", 0.1473, 0.3649, 0.7796], ["O", 0.6114, 0.4837, 0.649], ["B", 0.3587, 0.3645, 0.9511], ["B", 0.8075, 0.0254, 0.2924], ["B", 0.9623, 0.422, 0.4226], ["O", 0.0745, 0.5938, 0.1162], ["O", 0.374, 0.7315, 0.339], ["O", 0.5806, 0.1843, 0.0215], ["O", 0.7146, 0.7696, 0.5621], ["Sr", 0.3169, 0.0334, 0.3925], ["O", 0.35, 0.7845, 0.0303], ["O", 0.3372, 0.3522, 0.4855], ["B", 0.2467, 0.3622, 0.5492], ["B", 0.6365, 0.6433, 0.3524], ["O", 0.4908, 0.0222, 0.2814], ["B", 0.4496, 0.6541, 0.3206], ["Sr", 0.5854, 0.2234, 0.3019], ["O", 0.0189, 0.6501, 0.7549], ["O", 0.8505, 0.034, 0.957], ["O", 0.186, 0.1726, 0.8067], ["Sr", 0.1358, 0.6335, 0.5744], ["O", 0.3163, 0.2853, 0.8859], ["O", 0.1709, 0.9873, 0.2841], ["O", 0.4259, 0.1933, 0.4181], ["O", 0.9664, 0.0067, 0.5469], ["O", 0.8834, 0.423, 0.3523], ["O", 0.3702, 0.5488, 0.1126], ["O", 0.1862, 0.8149, 0.6278], ["O", 0.8267, 0.731, 0.0805], ["B", 0.5881, 0.2263, 0.5664], ["B", 0.0494, 0.7258, 0.8381], ["B", 0.2099, 0.0492, 0.0416], ["B", 0.8759, 0.9398, 0.5689], ["O", 0.8502, 0.5697, 0.8204], ["O", 0.6647, 0.2545, 0.4942], ["O", 0.9651, 0.6741, 0.3761], ["O", 0.4051, 0.4519, 0.8975], ["O", 0.5855, 0.9689, 0.8036], ["O", 0.2452, 0.5325, 0.8286], ["O", 0.1485, 0.6893, 0.8873], ["B", 0.3586, 0.5357, 0.8395], ["B", 0.2929, 0.7099, 0.4213], ["O", 0.419, 0.5485, 0.3394], ["Sr", 0.8062, 0.1779, 0.6198], ["B", 0.13, 0.955, 0.1895], ["Sr", 0.3656, 0.7741, 0.6989], ["B", 0.9333, 0.6144, 0.4569], ["B", 0.2739, 0.175, 0.894], ["Sr", 0.4925, 0.6548, 0.9937], ["Sr", 0.4445, 0.5192, 0.5476], ["O", 0.3233, 0.6657, 0.517], ["O", 0.2835, 0.9656, 0.0351]]}, "structure_after_r2scan": {"lattice_angstrom": [[12.966, -0.049, 0.018], [-0.049, 11.877, -0.137], [0.018, -0.137, 11.753]], "sites_fractional": [["Sr", 0.9392, 0.8917, 0.0334], ["O", 0.5649, 0.3704, 0.3921], ["O", 0.478, 0.3459, 0.2152], ["O", 0.8453, 0.3772, 0.6354], ["B", 0.9445, 0.6012, 0.7447], ["O", 0.5936, 0.8442, 0.0372], ["O", 0.988, 0.4963, 0.6972], ["B", 0.5878, 0.9149, 0.9607], ["B", 0.3022, 0.0079, 0.8209], ["Sr", 0.1959, 0.6961, 0.1506], ["O", 0.1263, 0.0425, 0.0955], ["O", 0.8426, 0.6233, 0.5063], ["O", 0.8846, 0.8148, 0.5325], ["B", 0.0511, 0.015, 0.5947], ["O", 0.2342, 0.1633, 0.9937], ["B", 0.8652, 0.1529, 0.921], ["O", 0.086, 0.8572, 0.1584], ["Sr", 0.6299, 0.9245, 0.6722], ["O", 0.5651, 0.969, 0.4845], ["B", 0.143, 0.0891, 0.7601], ["O", 0.6488, 0.1356, 0.707], ["O", 0.3504, 0.9087, 0.8495], ["O", 0.5258, 0.6232, 0.2519], ["B", 0.9438, 0.4025, 0.6444], ["O", 0.6154, 0.38, 0.8305], ["O", 0.8923, 0.9474, 0.2486], ["B", 0.6955, 0.3038, 0.0647], ["O", 0.9842, 0.461, 0.9544], ["O", 0.7589, 0.3849, 0.0727], ["O", 0.2156, 0.4385, 0.6333], ["B", 0.3255, 0.8796, 0.9654], ["B", 0.7475, 0.6732, 0.9968], ["O", 0.5392, 0.7416, 0.6065], ["O", 0.3448, 0.113, 0.8373], ["B", 0.4269, 0.4049, 0.1339], ["B", 0.432, 0.2439, 0.5557], ["O", 0.1843, 0.2651, 0.533], ["O", 0.0221, 0.3192, 0.6193], ["B", 0.4911, 0.3997, 0.3225], ["O", 0.1362, 0.9822, 0.536], ["Sr", 0.0346, 0.8495, 0.3668], ["Sr", 0.8092, 0.4391, 0.8715], ["O", 0.4068, 0.348, 0.0322], ["Sr", 0.5359, 0.1876, 0.8677], ["B", 0.8092, 0.7315, 0.5263], ["O", 0.0556, 0.0781, 0.6938], ["B", 0.6093, 0.7099, 0.5304], ["O", 0.9845, 0.8592, 0.8378], ["B", 0.2147, 0.9045, 0.5789], ["O", 0.673, 0.6147, 0.959], ["B", 0.1732, 0.6432, 0.8844], ["B", 0.0469, 0.5331, 0.0112], ["O", 0.1468, 0.5535, 0.9494], ["O", 0.5121, 0.2379, 0.6338], ["O", 0.2026, 0.9972, 0.7808], ["O", 0.4208, 0.5831, 0.7501], ["B", 0.4953, 0.962, 0.4104], ["B", 0.0844, 0.3082, 0.5237], ["O", 0.0474, 0.334, 0.4202], ["O", 0.3127, 0.9396, 0.5647], ["O", 0.8049, 0.9614, 0.6493], ["O", 0.8639, 0.2301, 0.8475], ["O", 0.702, 0.5745, 0.2945], ["O", 0.1832, 0.709, 0.37], ["B", 0.6113, 0.4307, 0.7374], ["Sr", 0.8627, 0.544, 0.1858], ["O", 0.752, 0.085, 0.2988], ["O", 0.9932, 0.5191, 0.4589], ["O", 0.5873, 0.6321, 0.4438], ["Sr", 0.7291, 0.4345, 0.4698], ["Sr", 0.1174, 0.3877, 0.8128], ["O", 0.6187, 0.4786, 0.6439], ["B", 0.3524, 0.3871, 0.9411], ["B", 0.8219, 0.017, 0.2726], ["B", 0.9719, 0.4157, 0.4013], ["O", 0.0393, 0.5826, 0.1128], ["O", 0.3412, 0.6534, 0.2877], ["O", 0.6328, 0.2238, 0.0492], ["O", 0.7089, 0.7592, 0.5409], ["Sr", 0.2776, 0.0735, 0.4114], ["O", 0.3444, 0.7787, 0.0057], ["O", 0.3568, 0.3219, 0.5932], ["B", 0.2525, 0.3434, 0.5875], ["B", 0.6104, 0.6111, 0.3248], ["O", 0.4351, 0.9767, 0.3286], ["B", 0.4207, 0.5731, 0.2677], ["Sr", 0.5878, 0.1682, 0.345], ["O", 0.0255, 0.6792, 0.7422], ["O", 0.8647, 0.0754, 0.9904], ["O", 0.1718, 0.19, 0.8053], ["Sr", 0.1406, 0.6184, 0.5701], ["O", 0.2998, 0.3118, 0.8736], ["O", 0.1555, 0.9927, 0.288], ["O", 0.4267, 0.1884, 0.4577], ["O", 0.957, 0.9953, 0.5439], ["O", 0.8866, 0.4044, 0.3417], ["O", 0.3989, 0.5146, 0.1508], ["O", 0.1793, 0.8088, 0.6208], ["O", 0.8244, 0.7174, 0.046], ["B", 0.6145, 0.1965, 0.6179], ["B", 0.0403, 0.7705, 0.8226], ["B", 0.2147, 0.059, 0.0362], ["B", 0.8768, 0.9218, 0.5825], ["O", 0.852, 0.6101, 0.7846], ["O", 0.6753, 0.2226, 0.5288], ["O", 0.9401, 0.6693, 0.3402], ["O", 0.3544, 0.4985, 0.9164], ["O", 0.5812, 0.9814, 0.8785], ["O", 0.2524, 0.6269, 0.8062], ["O", 0.1252, 0.7442, 0.8953], ["B", 0.3441, 0.5647, 0.8196], ["B", 0.2814, 0.6731, 0.3884], ["O", 0.4223, 0.4847, 0.35], ["Sr", 0.8316, 0.1663, 0.643], ["B", 0.1256, 0.9617, 0.1834], ["Sr", 0.3615, 0.7704, 0.671], ["B", 0.9254, 0.6074, 0.4289], ["B", 0.2656, 0.1938, 0.8827], ["Sr", 0.4987, 0.6654, 0.041], ["Sr", 0.4494, 0.5187, 0.5547], ["O", 0.3183, 0.6494, 0.4937], ["O", 0.2829, 0.9693, 0.0268]]}, "run_times": ["r²SCAN and HSE06 on the channel's crystal in our DFT code (4 atoms): 11 s on 16 vCPUs (Intel Xeon).", "melt, quench and vibrations of the glass with PET-MAD, 6 runs (122 atoms): 3,415 to 3,608 s each on 4 vCPUs (AMD EPYC).", "r²SCAN relaxation of the glass in our DFT code, 6 runs (122 atoms): 306 to 1,105 s each on 16 vCPUs (AMD EPYC, Intel Xeon).", "levels of the glass in our DFT code, once with HSE06 and twice with dielectric-dependent PBE0, 6 runs (122 atoms): 267 to 363 s each on 16 vCPUs (AMD EPYC).", "melt and quench of the insulator on the channel with PET-MAD, 10 runs (304 atoms): 1,252 to 2,907 s each on 16 vCPUs (AMD EPYC).", "r²SCAN relaxation of the stack in our DFT code, 10 runs (394 atoms): 636 to 1,874 s each on 16 vCPUs (Intel Xeon)."]}